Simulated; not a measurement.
{"formula": "C15H19AuClN3O", "space_group": "P-1", "property": "Mössbauer parameters", "of": {"nucleus": "197Au"}, "method": {"name": "r²SCAN+rVV10", "program": "dft", "known_error": "Those of linear gold(I) were 11 to 38% too small, and those of square-planar gold(III) up to 1.9 mm/s off, most of all where the measured one is near zero."}, "notes": ["Spin–orbit coupling is left out, which can move the gradients at and beside Au. In our tests it moved some heavy elements' by next to nothing, and Bi's in Bi₂Se₃ by over half.", "The line was fitted to shifts from −1.47 to +2.45 mm/s, so one outside that range may be further off.", "The remaining notes are on the crystal's structure and ground state.", "In a crystal of molecules, the gap in r²SCAN+rVV10 was typically 35 to 45% narrower than by G₀W₀ in our tests.", "With spin–orbit coupling a gap in r²SCAN+rVV10 is usually too narrow, so it needn't be nearer the real one than the gap without."], "values": {"sites": {"Au": {"isomer_shift_mm_per_s": null, "quadrupole_splitting_mm_per_s": -6.97, "Vzz_1e21_V_per_m2": -65.7, "asymmetry": 0.01, "Vzz_axis": "towards a neighbouring C"}}}, "structure": {"cell": {"a": 6.881, "b": 10.792, "c": 11.099, "alpha": 116.12, "beta": 97.17, "gamma": 90.01}, "sites": [["N", "2i", 0.0234, 0.2859, 0.2489], ["N", "2i", 0.1952, 0.3605, 0.3182], ["N", "2i", 0.2255, 0.1394, 0.2545], ["H", "2i", 0.0468, 0.4775, 0.1633], ["H", "2i", 0.0502, 0.6775, 0.9746], ["H", "2i", 0.0765, 0.4553, 0.6021], ["H", "2i", 0.1816, 0.3208, 0.7339], ["H", "2i", 0.2004, 0.8215, 0.5954], ["H", "2i", 0.2063, 0.4678, 0.9822], ["H", "2i", 0.2133, 0.6584, 0.3564], ["H", "2i", 0.2402, 0.5211, 0.4819], ["H", "2i", 0.2316, 0.0745, 0.6684], ["H", "2i", 0.2562, 0.7468, 0.1889], ["H", "2i", 0.2621, 0.7241, 0.8338], ["H", "2i", 0.2652, 0.9344, 0.1303], ["H", "2i", 0.2796, 0.1623, 0.503], ["H", "2i", 0.3807, 0.5815, 0.9723], ["H", "2i", 0.4152, 0.3763, 0.6035], ["H", "2i", 0.4252, 0.3384, 0.8107], ["H", "2i", 0.4691, 0.2908, 0.3633], ["H", "2i", 0.4734, 0.0302, 0.2408], ["H", "2i", 0.4962, 0.5305, 0.7488], ["Au", "2i", 0.16, 0.006, 0.893], ["C", "2i", 0.0365, 0.15, 0.2079], ["C", "2i", 0.0872, 0.5903, 0.8836], ["C", "2i", 0.1414, 0.6444, 0.7851], ["C", "2i", 0.2025, 0.5301, 0.6572], ["C", "2i", 0.2211, 0.8609, 0.5231], ["C", "2i", 0.2276, 0.7689, 0.3883], ["C", "2i", 0.2389, 0.0024, 0.5635], ["C", "2i", 0.2518, 0.8183, 0.2943], ["C", "2i", 0.2517, 0.5107, 0.9166], ["C", "2i", 0.2651, 0.0517, 0.4701], ["C", "2i", 0.2726, 0.9601, 0.335], ["C", "2i", 0.3154, 0.0108, 0.2341], ["C", "2i", 0.3161, 0.2676, 0.3191], ["C", "2i", 0.3078, 0.3955, 0.787], ["C", "2i", 0.3697, 0.4563, 0.696], ["O", "2i", 0.2564, 0.5925, 0.5757], ["Cl", "2i", 0.38, 0.1942, 0.0016]], "relaxed_in": "r²SCAN+rVV10", "starting_structure": "a measured one from the Crystallography Open Database"}, "ground_state": {"method": "r²SCAN+rVV10", "program": "dft", "energy_above_hull_meV_per_atom": 184, "magnetic_order": "none"}, "notes_on_the_results": {"notes": ["The parameters are for atoms at rest. Velocities are for the γ ray of 77.3 keV. The splitting has the sign of eQVzz, for the ground level's tabulated quadrupole moment Q of +547 mb (Stone, IAEA, INDC(NDS)-0833, 2021).", "At Au the isomer shift comes out as +3.94 mm/s.", "By Löwdin's projections in the DFT code, Au's d orbitals hold 9.57 electrons, and dxy + dx²−y² − (dxz + dyz)/2 − dz² is +0.34, with z along the axis of Vzz. These counts move charge from anions to cations, so they compare only between sites with like neighbours, and to about 0.03 electron. A positive imbalance makes Vzz more positive, but uneven p orbitals, which aren't counted, often outweigh it.", "The isomer shift is against a source in Pt, from the density at the nucleus by a straight line that is fitted to the measured shifts of 12 sites. It misses those by nearly a fifth of their range, so the shift isn't given as a value."]}, "run_times": {"this_property": ["r²SCAN+rVV10 single point with electric field gradients (80 atoms, 72 k-points): 2.3 min on 4 vCPUs (Intel Xeon).", "r²SCAN+rVV10 single point (80 atoms, 72 k-points): 48 s on 16 vCPUs (AMD EPYC).", "Together these used 22 vCPU-minutes."]}}